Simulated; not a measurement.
{"formula": "Sr2TiO4", "space_group": "I4/mmm", "property": "refractive index and optical absorption", "method": {"name": "r²SCAN by independent particles, moved to HSE06's gap, without excitons, local fields, phonons or spin–orbit coupling", "program": "dft", "known_error": "In our tests on 54 crystals with direct gaps over 1.2 eV, it missed the refractive index measured below the gap by 3% on average, while Abbe numbers were about a quarter too high, and absorption near the edge was often only half the measured."}, "notes": ["The onsets share the error of HSE06's gap. In our tests on 25 oxides of early transition metals to which it gave 2 to 4 eV, HSE06 missed the measured gap, mostly an edge of absorption, by 0.4 eV on average, and was usually too wide.", "The remaining notes are on the crystal's structure and ground state.", "The gap in r²SCAN is typically 20 to 30% too narrow, by our tests."], "caution": "Some of these results are doubtful; see the notes after them.", "structure": {"cell": {"a": 3.889, "c": 12.586}, "sites": [["Sr", "4e", 0, 0, 0.3547], ["Ti", "2a", 0, 0, 0], ["O", "4c", 0, 0.5, 0], ["O", "4e", 0, 0, 0.1578]], "relaxed_in": "r²SCAN", "starting_structure": "a measured one from the Crystallography Open Database"}, "values": {"refractive_index_at_long_wavelengths": 2.05, "electronic_permittivity": 4.21, "refractive_index_at_589_nm": 2.11, "refractive_index_at_589_nm_by_polarisation": {"across c": 2.1, "along c": 2.13}, "birefringence_at_long_wavelengths": 0.03, "birefringence_at_589_nm": 0.032, "abbe_number": 24, "onset_of_direct_absorption_at_1_per_μm_eV": 3.84, "onset_above_band_gap_eV": 0.32, "onset_of_direct_absorption_at_10_per_μm_eV": 4.61, "direct_absorption_at_589_nm_per_μm": 0, "efficiency_of_an_ideal_solar_cell_0.5_μm_thick_by_direct_absorption_percent": 0.2}, "measured": ["The measured optical gap is 3.46 eV, from a Tauc plot for an indirect gap, at an unstated temperature, by diffuse reflectance, on a powder, taken here to be of the form with space group I4/mmm (Kato et al., Frontiers in Chemistry, 2018).", "A measured optical gap includes the effect of vibrations, which usually narrow it, by as much as 1 eV in the widest gaps. The exciton's binding lowers it too, and only some calculations include that. It can lie above a calculated one where the gap is indirect or forbidden, or where it is read from a Tauc plot, which depends on the kind of transition that is assumed.", "Measured: electronic permittivity 4.5 (powder, infrared reflectivity fit)."], "ground_state": {"method": "r²SCAN", "program": "dft", "energy_above_hull_meV_per_atom": 0, "magnetic_order": "none"}, "notes_on_the_results": {"notes": ["Every transition is moved up by 1.11 eV, which makes the least direct gap 3.71 eV, as in HSE06. The band gap in HSE06 is 3.52 eV, and without phonons nothing is absorbed between the two.", "The transition across r²SCAN's least direct gap, at Γ, is forbidden or nearly so: its Kane energy 2|p|²/m is under 0.01 eV. The first transition at that point whose mean Kane energy is 1 eV or more lies 0.82 eV higher.", "Some polarisation reaches 1 per μm at 3.82 eV, but from 4.17 to 4.49 eV none does, and only at 4.58 eV do they all. By axis, it is first reached at 3.82 eV across c and 4.58 eV along c.", "Up to 11 eV, the mean ε₂, smoothed, has peaks of 6.7 at 5.4 eV, 3.7 at 6.3 eV, 4.9 at 8.7 eV and 4.9 at 9.4 eV.", "A weaker band lies below the main absorption, and the onset at 1 per μm may be either's.", "The remaining notes are on the crystal's structure and ground state.", "Learned potentials relaxed some other structures of this formula and put them higher, and DFT didn't calculate them, so one may still be lower."]}, "run_times": {"this_property": ["HSE06 single point with band energies (7 atoms, 147 k-points, bands at 4 k-points): 87 s on 16 vCPUs (Intel Xeon).", "r²SCAN single point with independent-particle optics, 2 runs (7 atoms, 200 k-points): 6 s (1 k-point for the optics, 27 empty bands) and 2.8 min (37 empty bands) on 4 vCPUs (Intel Xeon).", "Together these used 35 vCPU-minutes."]}}